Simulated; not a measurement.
{"formula": "BaCaMgP2", "space_group": "Cmc2_1", "property": "refractive index and optical absorption", "method": {"name": "r²SCAN+rVV10 by independent particles, moved to HSE06's gap, without excitons, local fields, phonons or spin–orbit coupling", "program": "dft", "known_error": "In our tests on 54 crystals with direct gaps over 1.2 eV, it missed the refractive index measured below the gap by 3% on average, while Abbe numbers were about a quarter too high, and absorption near the edge was often only half the measured."}, "notes": ["The onsets share the error of HSE06's gap. In our tests on 150 semiconductors to which it gave 1 to 4 eV, HSE06 missed the measured gap by 0.3 eV on average, and was up to about 1 eV too narrow in ionic ones.", "Coordinates of k are in the reciprocal axes of the conventional cell."], "caution": "Some of these results are doubtful; see the notes after them.", "structure": {"cell": {"a": 4.34, "b": 17.305, "c": 6.976}, "sites": [["Ba", "4a", 0, 0.1988, 0], ["Ca", "4a", 0, 0.0271, 0.2953], ["Mg", "4a", 0, 0.4078, 0.131], ["P", "4a", 0, 0.1617, 0.5381], ["P", "4a", 0, 0.4469, 0.5028]], "relaxed_in": "r²SCAN+rVV10", "starting_structure": "a calculated one from the Open Quantum Materials Database"}, "values": {"refractive_index_at_long_wavelengths": 2.73, "electronic_permittivity": 7.47, "refractive_index_at_589_nm": 3.18, "refractive_index_at_589_nm_by_polarisation": {"along a": 3.19, "along b": 3.24, "along c": 3.12}, "birefringence_at_long_wavelengths": 0.058, "birefringence_at_589_nm": 0.114, "abbe_number": null, "onset_of_direct_absorption_at_1_per_μm_eV": 2.01, "onset_above_band_gap_eV": 0.64, "onset_of_direct_absorption_at_10_per_μm_eV": 2.55, "direct_absorption_at_589_nm_per_μm": 1.3, "efficiency_of_an_ideal_solar_cell_0.5_μm_thick_by_direct_absorption_percent": 17.7}, "ground_state": {"method": "r²SCAN+rVV10", "program": "dft", "energy_above_hull_meV_per_atom": 0, "magnetic_order": "none"}, "notes_on_the_results": {"notes": ["Every transition is moved up by 0.35 eV, which makes the least direct gap 1.59 eV, as in HSE06. The band gap in HSE06 is 1.38 eV, and without phonons nothing is absorbed between the two.", "The transition across r²SCAN+rVV10's least direct gap, at the zone-boundary point k = (0, 1, 0), is weak: its Kane energy 2|p|²/m is 0.20 eV, as a mean over polarisations (0.00 along a, 0.00 along b and 0.59 along c). The first transition at that point whose mean Kane energy is 1 eV or more lies 0.87 eV higher.", "Direct absorption that is under 1 per μm, but can still matter in a thick piece, begins at the least direct gap of 1.59 eV.", "Some polarisation reaches 1 per μm at 1.64 eV, and at 2.09 eV all of them do, a spread of 0.46 eV. By axis, it is first reached at 2.02 eV along a, 1.96 eV along b and 1.64 eV along c. In between, the strongest absorption falls back to 0.97 per μm, at 1.95 eV.", "Up to 9 eV, the mean ε₂, smoothed, has a peak of 12 at 4.4 eV.", "Light of 589 nm lies above the direct gap, so the index there is the real part of a complex one, which we haven't tested and which can change fast with the wavelength. The mean index rises by 0.6687 from 656 to 486 nm, for an Abbe number of 3.3, which doesn't count, since the crystal absorbs at or near those wavelengths.", "Sunlight (AM1.5G) offers 33.7 mA/cm² above the band gap of 1.38 eV, of which a film 500 nm thick on a mirror, with no reflection at its front, absorbs 18.1 by direct transitions. With only the radiative loss of a perfect absorber with that gap, a film's efficiency would be 17.7%.", "The remaining notes are on the crystal's structure and ground state.", "At its size, the gap in r²SCAN+rVV10 is typically 20 to 40% too narrow, by our tests, and can be under half the real one."]}, "run_times": {"this_property": ["HSE06 single point with band energies (10 atoms, 72 k-points, bands at 2 k-points): 29 s on 16 vCPUs (AMD EPYC).", "r²SCAN+rVV10 single point with independent-particle optics, 2 runs (10 atoms, 60 k-points): 31 s (1 k-point for the optics, 36 empty bands) and 3.5 min (68 empty bands) on 4 vCPUs (AMD EPYC).", "Together these used 24 vCPU-minutes."]}}